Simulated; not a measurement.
{"formula": "TlAgFe2I8", "space_group": "C2/m", "property": "electric field gradients and quadrupole couplings", "method": {"name": "r²SCAN+U+rVV10 (U = 2.5 eV on Fe)", "program": "dft", "known_error": "In our tests on 74 crystals, none a known magnet or with a U, 83 quadrupole couplings lay typically 10% from the measured ones, but small ones can be far off, and in four salts with nearly degenerate d orbitals Fe's Mössbauer splittings were mostly 1.6 to 3 times too large."}, "notes": ["The gradients are for atoms at rest. Vzz is the tensor's principal value of largest size. A coupling is the size of eQVzz/h, for the isotope's tabulated quadrupole moment Q (Stone, IAEA, INDC(NDS)-0833, 2021). A site's number counts its element's sites in the structure's order.", "Spin–orbit coupling is left out, which can move the gradients at and beside Tl and I. In our tests it moved some heavy elements' by next to nothing, and Bi's in Bi₂Se₃ by over half.", "We haven't compared a gradient at Tl with measurement, so the known error doesn't cover it.", "The gradients are those of the magnetic state, whose order, uneven filling of the orbitals or slight distortion can give a site a gradient or an asymmetry that the structure's symmetry forbids. Where it makes a site's atoms differ, the largest is given. An NQR line leaves out the hyperfine field of that order, which would split it.", "The remaining notes are on the crystal's structure and ground state.", "In our tests on five chlorides and bromides, the gap in r²SCAN with a U was up to 1.5 eV too narrow.", "With spin–orbit coupling a gap in r²SCAN+U+rVV10 is usually too narrow, so it needn't be nearer the real one than the gap without.", "r²SCAN+U+rVV10 can choose the wrong magnetic order, or give one to a crystal that really has none."], "caution": "Some of these results are doubtful; see the notes after them.", "structure": {"cell": {"a": 11.652, "b": 8.295, "c": 9.882, "beta": 95.23}, "sites": [["Tl", "2a", 0, 0, 0], ["Ag", "2c", 0, 0, 0.5], ["Fe", "4i", 0.3831, 0, 0.7256], ["I", "4i", 0.2522, 0, 0.505], ["I", "4i", 0.2939, 0, 0.9512], ["I", "8j", 0.0176, 0.2522, 0.7222]], "relaxed_in": "r²SCAN+U+rVV10 (U = 2.5 eV on Fe)", "starting_structure": "a calculated one from the Alexandria database"}, "values": {"sites": {"Tl": {"Vzz_1e21_V_per_m2": -8.14, "asymmetry": 0.31}, "Ag": {"Vzz_1e21_V_per_m2": -1.85, "asymmetry": 0.86}, "Fe": {"Vzz_1e21_V_per_m2": -2.32, "asymmetry": 0.03}, "I1": {"Vzz_1e21_V_per_m2": 29.6, "asymmetry": 0.64, "Vzz_axis": "at 16° to its shortest bond (to Fe)", "isotope": "127I", "quadrupole_coupling_size_MHz": 492, "highest_NQR_line_MHz": 138}, "I2": {"Vzz_1e21_V_per_m2": 32.3, "asymmetry": 0.25, "Vzz_axis": "towards a neighbouring Fe", "isotope": "127I", "quadrupole_coupling_size_MHz": 537, "highest_NQR_line_MHz": 159}, "I3": {"Vzz_1e21_V_per_m2": 33.0, "asymmetry": 0.39, "Vzz_axis": "towards a neighbouring Fe", "isotope": "127I", "quadrupole_coupling_size_MHz": 550, "highest_NQR_line_MHz": 160}}}, "ground_state": {"method": "r²SCAN+U+rVV10", "program": "dft", "energy_above_hull_meV_per_atom": 82, "magnetic_order": "antiferromagnetic"}, "notes_on_the_results": {"notes": ["By Löwdin's projections, I1's p orbital along the axis of Vzz holds 1.67 electrons, and the two across it 1.86 each on average; I2's p orbital along the axis of Vzz holds 1.65 electrons, and the two across it 1.87 each on average; I3's p orbital along the axis of Vzz holds 1.66 electrons, and the two across it 1.85 each on average. These counts move charge from anions to cations, so they compare only between sites with like neighbours, and to about 0.03 electron. In our tests such counts followed large changes of a gradient, but not always those of about 10%.", "Where the asymmetry is near 1, Vzz's sign and axis say little.", "The remaining notes are on the crystal's structure and ground state.", "In its magnetic order, a distortion shifts atoms by up to 0.02 Å, which is averaged out in the structure that is given.", "The ground state's band edges weren't searched for again with spin–orbit coupling, so its gap with that may be too wide."]}, "run_times": {"this_property": ["r²SCAN+U+rVV10 single point with electric field gradients (24 atoms, 64 k-points, spin-polarised): 4.0 min on 16 vCPUs (Intel Xeon).", "r²SCAN+U+rVV10 single point (24 atoms, 64 k-points, spin-polarised): 5.0 min on 16 vCPUs (Intel Xeon).", "Together these used 2.4 vCPU-hours."]}}